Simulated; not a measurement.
{"formula": "Sb2TeS2", "space_group": "R3m", "property": "point defect", "of": {"defect": "S vacancy", "site": ["S", "3a", 0, 0, 0.8312]}, "method": {"name": "r²SCAN+rVV10 supercell at one k-point, searched from several starting structures in PBEsol, corrected for its size, and set against HSE06's band edges", "program": "VASP 6.6.1, with our DFT code for the band edges and the permittivity, and pydefect 0.10.1 for the correction", "known_error": "Seven anion vacancies' levels were 0.6 eV from measured ones on average; formation energies were 0.5 eV off for Schottky and Frenkel pairs, nearly all in halides, and a like calculation of neutral oxygen vacancies was 0.8 eV off."}, "notes": ["The remaining notes are on the crystal's structure and ground state.", "Without spin–orbit coupling, a narrow gap in r²SCAN+rVV10 of a compound of Sb, Te, Hg or Tl can be too wide as well as too narrow.", "With spin–orbit coupling a gap in r²SCAN+rVV10 is usually too narrow, so it needn't be nearer the real one than the gap without."], "caution": "Some of these results are doubtful; see the notes after them.", "structure": {"cell": {"a": 4.026, "c": 28.719}, "sites": [["Sb", "3a", 0, 0, 0], ["Sb", "3a", 0, 0, 0.2121], ["Te", "3a", 0, 0, 0.3958], ["S", "3a", 0, 0, 0.6048], ["S", "3a", 0, 0, 0.8312]], "relaxed_in": "r²SCAN+rVV10", "starting_structure": "a calculated one from the Alexandria database"}, "values": {"host_band_gap_eV": 1.05, "stable_charges": [2, 0], "further_charges_may_be_stable": true, "transition_levels": [{"charges": "+2/0", "above_valence_band_eV": 0.85, "below_conduction_band_eV": 0.2}], "formation_energy_with_fermi_level_at_valence_band_top_eV": {"+2": -1.05, "0": 0.65}, "formation_energy_with_fermi_level_in_mid_gap_eV": 0.0, "growth_for_these_energies": {"favours_the_defect": "most", "chemical_potentials_from_elements_at_0_K_eV": {"S": -0.52}, "in_equilibrium_with": ["the phases into which the crystal would decompose, in its place", "solid Sb₂S₃ from the Materials Project", "solid Sb₂Te₃ from the Materials Project", "solid Sb₈Te₉"]}, "opposite_growth": {"chemical_potentials_from_elements_at_0_K_eV": {"S": -0.32}, "in_equilibrium_with": ["the phases into which the crystal would decompose, in its place", "elemental Te", "solid Sb₂S₃ from the Materials Project", "solid Sb₂Te₃ from the Materials Project"], "adds_to_formation_energy_eV": 0.2}}, "ground_state": {"method": "r²SCAN+rVV10", "program": "our DFT code", "energy_above_hull_meV_per_atom": 44, "magnetic_order": "none"}, "notes_on_the_results": {"notes": ["Charges from +2 to 0 were calculated, in a supercell of 50 atoms whose images lie 10.7 Å apart. There, at one mean-value k-point, away from Γ, VASP relaxed eight defect structures with PBEsol, and then, with r²SCAN+rVV10, the best at each charge that the defect held. A relaxation stops, often at its first step in the second functional, once it is predicted to gain under 4 meV more in the first or 8 meV in the second, and that gain is counted. One that runs out of steps may have up to 50 meV left. The size correction (after Kumagai and Oba) uses a static permittivity of 17 to over 200 by axis. Of two sites it is on the one that is lowest at a charge of +2, by 0.27 eV in PBEsol. Its other charges were started only there, and on another site its levels may differ.", "Aligned by the mean electrostatic potential, HSE06's valence-band top lies 0.18 eV below r²SCAN+rVV10's, and its conduction-band bottom 0.08 eV above r²SCAN+rVV10's, whose gap is 0.79 eV with the supercell's settings. These values leave out spin–orbit coupling, which narrows the ground state's gap by 0.31 eV. Unless it is said below, a deep level stays put while those edges move, so its depth changes by that edge's shift.", "The level (+2/0) is where those two charges cross, but the charge +1 may be stable between them, since no state was found that holds its electron, but with a calculated band mass of 20 free-electron masses that would be bound too tightly for a hydrogen-like model. The charge of 0 may not be stable at all, since the state at a charge of +1 may lie lower.", "At a charge of +2, its 3 nearest Sb (at first 2.70 Å away) move about 0.15 Å outwards. At a charge of 0, its 3 nearest Sb (at first 2.70 Å away) move by up to 0.5 Å inwards.", "These energies put the crystal 44 meV per atom above its competing phases of other formulas, so it is taken as level with them, which narrows the chemical potentials' range or fixes them.", "No run was made at a negative charge, since the search stops where PBEsol shows no level of the defect's own for more electrons, so such a state isn't ruled out.", "These further numbers aren't settled. With a calculated band mass of 20 free-electron masses, a hydrogen-like model would bind the electron at a charge of +1 by roughly 0.083 eV, though it doesn't hold for so tight an orbit.", "With the Fermi level less than 0.53 eV above the valence-band top its energy is below zero, so it would form until it had pushed the Fermi level back."]}, "run_times": {"this_property": ["Our DFT code, r²SCAN single point, 2 runs (5 atoms): 8 s (100 k-points) and 9 s (392 k-points) on 4 vCPUs (Intel Xeon).", "Our DFT code, r²SCAN single point with band energies, 7 runs (5 atoms): from 7 s (200 k-points, bands at 60 k-points) to 16 s (200 k-points, bands at 104 k-points) on 4 vCPUs, summing to 77 s.", "Our DFT code, HSE06 single point with band energies (5 atoms, 121 k-points, bands at 6 k-points): 75 s on 16 vCPUs (AMD EPYC).", "Our DFT code, r²SCAN DFPT Γ-point phonons, permittivity and Born charges with their ground state (5 atoms, 200 k-points, 1,350-point k-mesh for the density and further k-points of its own for the field's response): 3.3 min on 4 vCPUs (Intel Xeon 6975P-C).", "Our DFT code, r²SCAN DFPT Γ-point phonons with their ground state (5 atoms, 722 k-points): 4 s on one H100 GPU.", "pydefect, finite-size charge corrections, 6 runs: 2 to 3 s each on 4 vCPUs, summing to 17 s.", "Its runs, timed or not, include those on the perfect crystal, and any on an element, but not those behind its hull of competing phases."]}}